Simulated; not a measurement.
{"formula": "YAlTeO6", "space_group": "P-31c", "property": "point defect", "of": {"defect": "Al on Y's site"}, "method": {"name": "HSE06 supercell at one k-point, with the atoms held where r²SCAN left them after a search in PBEsol, and corrected for its size", "program": "VASP 6.6.1, with our DFT code for the band gap and the permittivities, and pydefect 0.10.1 for the correction", "known_error": "This sort of defect wasn't checked systematically, but donors' levels deeper than 0.1 eV were 0.3 eV from measured ones on average, and anion vacancies' 0.5 eV; it binds localised holes less deeply than our study in r²SCAN, by up to 2 eV in the widest gaps."}, "notes": ["Charges from +4 to −2 were calculated, in a supercell of 72 atoms whose images lie 9.8 Å apart. There, at one mean-value k-point, away from Γ, VASP relaxed 21 defect structures with PBEsol, and then, with r²SCAN, the best at each charge that the defect held. A relaxation stops, often at its first step in the second functional, once it is predicted to gain under 4 meV more in the first or 8 meV in the second, and that gain is counted. One that runs out of steps may have up to 50 meV left. The size correction (after Kumagai and Oba) uses a static permittivity of 11.0 to 12.0 by axis.", "An electron that might trap itself beside it wasn't sought. This Al has its usual valence at a charge of 0, so at −2 the last electrons may be trapped on the host's atoms beside it. This Al has no valence electron left to give once the defect's charge is 0, so at +2 the further holes are on the host's atoms. Only the nearest neighbours are listed, so longer bonds may be left out.", "The remaining notes are on the crystal's structure and ground state.", "The gap in r²SCAN is typically 20 to 30% too narrow, by our tests."], "caution": "Some of these results are doubtful; see the notes after them.", "structure": {"cell": {"a": 5.017, "c": 9.79}, "sites": [["Y", "2b", 0, 0, 0], ["Al", "2c", "1/3", "2/3", 0.25], ["Te", "2d", "2/3", "1/3", 0.25], ["O", "12i", 0.002, 0.3666, 0.1421]], "relaxed_in": "r²SCAN", "starting_structure": "a calculated one from the Alexandria database"}, "values": {"host_band_gap_eV": 5.64, "stable_charges": null, "transition_levels": [{"charges": "+2/+1", "above_valence_band_eV": 0.2, "below_conduction_band_eV": 5.44}, {"charges": "+1/0", "above_valence_band_eV": 0.75, "below_conduction_band_eV": 4.89}, {"charges": "0/-2", "above_valence_band_eV": null, "below_conduction_band_eV": null}]}, "ground_state": {"method": "r²SCAN", "program": "our DFT code", "energy_above_hull_meV_per_atom": 0, "magnetic_order": "none"}, "notes_on_the_results": {"notes": ["VASP then ran HSE06 on five of the defect's structures and on the perfect cell, with the atoms held. Those are the states that were stable in r²SCAN or might become so, and the hybrid hasn't tested any other charge. The valence-band top is the perfect cell's highest level, moved by r²SCAN's step from its k-point to the true top, and the gap of 5.6 eV is HSE06's by our DFT code. These values leave out spin–orbit coupling, which hardly changes the ground state's gap.", "The study in r²SCAN has these doubts. At a charge of −2, but for the move of the conduction-band bottom to HSE06's, electrons are bound hardly more deeply than in the perfect crystal, if at all, and may lie on the host. So that charge isn't counted. By this method a hole also traps itself in the perfect crystal, by 0.84 eV, so no more than the rest of its depth binds it to the defect. Whether a charge more negative than 0 is stable isn't known, since that turns on an energy that this method can't give. The hybrid ran only on its structures, so a level beside a charge of −2 isn't settled here either.", "As the Fermi level rises through the gap, the defect's charge seems to go from +2 to +1, then 0, then −2. (+2/+1) lies 0.20 eV above the valence-band top and 5.44 eV below the conduction-band bottom. (+1/0) lies 0.75 eV above the valence-band top and 4.89 eV below the conduction-band bottom. (0/−2) isn't settled, and came out 4.65 eV above the valence-band top and 0.99 eV below the conduction-band bottom. It takes more than one electron at once (negative U), and there the charge −1 lies 0.23 eV higher.", "Counting from the valence-band top, the study from r²SCAN's energies, in the same gap, has (+1/0) at 1.23 eV; (0/−2) at 4.72 eV. That study's energy at a charge of +1 isn't plain r²SCAN's, whose self-interaction tends to spread a carrier. The trapped hole's energy is taken from its orbital, as calculated in the same structure without that carrier. Not all of that study's levels are settled.", "At a charge of 0, it has 6 O at 2.10 to 2.15 Å, where Y had 6 O at 2.30 Å. At a charge of +1, with one unpaired electron and 80% of the atoms' spin on one O, it has 6 O at 1.91 to 2.37 Å, where Y had 6 O at 2.30 Å, and lies 0.3 Å off the site. At a charge of −2, it has 6 O at 1.81 to 2.40 Å, where Y had 6 O at 2.30 Å. At a charge of +2, it has 6 O at 1.91 to 2.26 Å, where Y had 6 O at 2.30 Å, and lies 0.3 Å off the site, and one O atom has moved 0.9 Å off its site, and two O have formed a bond of 1.52 Å.", "At a charge of +2, HSE06 leaves a force of 1.0 eV/Å, net of any in the perfect cell, on an atom, so that state might gain up to some tenths of an eV by relaxing. With self-interaction taken out, the study in r²SCAN traps a hole 1.23 eV from the valence-band top, at a charge of +1. Methods can differ by half an eV or more on such a carrier, even on one structure.", "That near the valence-band top, and at so high a charge, (+2/+1) may not lie in the gap at all, given the error of the correction for the cell's size.", "In the study in r²SCAN, the last hole at a charge of +2 is bound hardly more deeply, if at all, than one that traps itself in the perfect crystal, which gains 0.84 eV with its self-interaction avoided. So it may belong or pass to the host, and that charge may not be stable. HSE06 often makes so wide a gap too narrow, by a few tenths of an eV or, in the widest, by over 2 eV, so levels may lie further from one edge or both than is given, and one just inside the true gap may be missed."]}, "run_times": {"this_property": ["Our DFT code, r²SCAN single point (18 atoms, 48 k-points): 6 s on 4 vCPUs (Intel Xeon 6975P-C).", "Our DFT code, HSE06 single point with band energies (18 atoms, 32 k-points, bands at 1 k-point): 27 s on 16 vCPUs (AMD EPYC).", "Our DFT code, r²SCAN single point with band energies (18 atoms, 108 k-points, bands at 4 k-points): 12 s on 4 vCPUs (Intel Xeon 6975P-C).", "Our DFT code, r²SCAN DFPT Γ-point phonons, permittivity and Born charges with their ground state (18 atoms, 48 k-points, further k-points of its own for the field's response): 51 s on 4 vCPUs (AMD EPYC 9R45).", "pydefect, finite-size charge corrections, 30 runs: 2 to 4 s each on 4 vCPUs, summing to 76 s.", "Its runs, timed or not, include those on the perfect crystal, and the semilocal search for the defect's structures."]}}